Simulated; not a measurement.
{"formula": "NaAg2IrCl8", "space_group": "P2/m", "property": "band gap", "method": {"name": "HSE06, without phonons or spin–orbit coupling", "program": "dft", "known_error": "In our tests HSE06 and r²SCAN disagreed on which magnets are half-metals, as on Co₂MnSi and Co₂FeSi, and we have no test of one spin's gap against measurement."}, "notes": ["HSE06 exaggerates a metal's splitting of the spins, and can make a half-metal of one that really has no such gap, or no moments.", "The calculation keeps the crystal's symmetry, so it could miss a gap that needs orbitals or charges to order, or atoms to pair.", "Spin–orbit coupling, which is left out, can open a gap in a partly filled 4d or 5d shell.", "An atomic sphere holds only a third to three quarters of a 4d or 5d ion's spin.", "The remaining notes are on the crystal's structure and ground state.", "Without a U, r²SCAN+rVV10 can turn an insulating oxide or halide with moments into a metal.", "The magnetic orders were compared without spin–orbit coupling, which is strong on Ir, and can change which is lowest.", "r²SCAN+rVV10 can give a metal moments that are too large, or that the real one lacks, and can choose the wrong order."], "caution": "The crystal's structure or ground state is in some doubt; see the notes after the results.", "structure": {"cell": {"a": 5.967, "b": 7.615, "c": 6.586, "beta": 113.12}, "sites": [["Na", "1a", 0, 0, 0], ["Ag", "2k", 0, 0.2395, 0.5], ["Ir", "1b", 0, 0.5, 0], ["Cl", "2m", 0.2601, 0, 0.7408], ["Cl", "2n", 0.2136, 0.5, 0.7718], ["Cl", "4o", 0.26, 0.2863, 0.2255]], "relaxed_in": "r²SCAN+rVV10", "starting_structure": "a calculated one from the Alexandria database"}, "values": {"band_gap_eV": 0.0, "gap_of_one_spin_eV": 3.61, "sizes_of_the_largest_moments_within_atomic_spheres_μB": {"Ir": 0.41, "Ag": 0.27, "Cl": 0.22}}, "ground_state": {"method": "r²SCAN+rVV10", "program": "dft", "energy_above_hull_meV_per_atom": 21, "band_gap_eV": 0.0, "band_gap_with_spin_orbit_eV": 0.0, "magnetic_order": "ferromagnetic", "kind_of_order_is_decided_in_this_method": false}, "notes_on_the_results": {"notes": ["It is a half-metal in HSE06: the majority spin has a gap of 3.61 eV, with the Fermi level about 0.6 eV above the gap's lower edge.", "In r²SCAN+rVV10 it isn't a half-metal.", "The remaining notes are on the crystal's structure and ground state.", "The magnetic order is undecided, since the lowest states are too close to rank with confidence.", "Spin–orbit coupling takes the ground state's density of states at the Fermi level from 0.54 to 0.68 per eV per atom.", "Spin–orbit coupling takes the ground state's largest spin moment from 0.38 to 0.18 μB."]}, "run_times": {"this_property": ["HSE06 single point with band energies (12 atoms, 60 k-points, bands at 15 k-points, spin-polarised): 91 s on 16 vCPUs (Intel Xeon).", "PBEsol+U single point (12 atoms, 12 k-points, spin-polarised): 8 s on 4 vCPUs (Intel Xeon).", "HSE06 single point (12 atoms, 60 k-points, spin-polarised): 1.7 min on 16 vCPUs (Intel Xeon).", "Together these used 52 vCPU-minutes."]}}